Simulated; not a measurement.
{"formula": "BiCrWO6", "space_group": "P4_2nm", "property": "relaxed structure and formation energy", "method": {"name": "r²SCAN+U (U = 1 eV on Cr and 3 eV on W)", "program": "dft", "known_error": "On oxides and halides with a U in our tests, it missed measured formation enthalpies by 0.03 eV per atom and volumes by 1% on average. Its competing phases and elements may have used any of our builds. Put on one zero, their energies agreed within 0.13 meV per atom in nine of ten, but about one magnetic run in fifty ended in another state."}, "notes": ["A learned potential took the relaxation's first steps, and DFT finished it. No distortion of lower symmetry was looked for, except any that an order of spins or orbitals brings, so the crystal may be unstable against one.", "The values with spin–orbit coupling rest on a further run, with no atom moved and the spins started along c. All the others leave it out. Without spin–orbit coupling, the formation energy of a compound of Pb or Bi is probably too low.", "The hull is built from a list of measured and predicted phases of these elements, in the same method. Most of those were relaxed by a learned potential and then loosely by DFT, which in a few left the potential's cell as it was.", "The energies of the metals with a U, and of O₂, F₂ and Cl₂, each have a shift that is fitted to measured formation enthalpies.", "A label such as O1 counts that element's sites, in the structure's order.", "The formation energy is relative to rhombohedral Bi, Cr's fitted energy, W's fitted energy and O₂'s fitted energy.", "Its gap is called direct or indirect in the zone of the magnetic cell, which is twice as large as the crystal's primitive cell and folds its bands.", "The formation energy isn't corrected for spin–orbit coupling.", "In our tests on oxides, the gap in r²SCAN with a U missed measured ones by 0.5 eV on average, and was about as often too wide as too narrow.", "With spin–orbit coupling a gap in r²SCAN+U is usually too narrow, so it needn't be nearer the real one than the gap without.", "r²SCAN+U can choose the wrong magnetic order, or give one to a crystal that really has none."], "caution": "Some of these results are doubtful; see the notes after them.", "values": {"formation_energy_eV_per_atom": -1.966, "energy_above_hull_meV_per_atom": 111, "band_gap_eV": 2.28, "gap_is_direct": false, "least_direct_gap_eV": 2.36, "density_g_per_cm3": 8.08, "volume_Å3_per_atom": 12.35, "magnetic_order": "antiferromagnetic", "kind_of_order_is_decided_in_this_method": true, "net_moment_μB_per_formula_unit": 0.0, "band_gap_with_spin_orbit_eV": 2.08, "dimensions_of_bonding": 3, "is_polar": true, "nearest_neighbours_Å": {"W–O": 1.89, "Cr–O": 1.99, "Bi–O": 2.25}, "neighbours": {"Bi": "6 O (2 at 2.25, 2 at 2.26 and 2 at 2.43 Å) [BiO₆ octahedron, angles 71 to 104°]", "Cr": "6 O (2 at 1.99, 2 at 2.02 and 2 at 2.04 Å) [CrO₆ octahedron, angles 71 to 98°]", "W": "6 O (2 at 1.89, 2 at 1.95 and 2 at 1.97 Å) [WO₆ octahedron, angles 72 to 97°]", "O1": "1 W at 1.97 Å, 1 Cr at 1.99 Å (W–O–Cr 109°) and 1 Bi at 2.26 Å", "O2": "1 W at 1.89 Å, 1 Cr at 2.02 Å (W–O–Cr 148°) and 1 Bi at 2.43 Å", "O3": "1 W at 1.95 Å, 1 Cr at 2.04 Å and 1 Bi at 2.25 Å"}, "shortest_distances_of_other_pairs_Å": {"Bi–Cr": 3.12, "Cr–W": 3.21, "Bi–W": 3.22}, "lowest_mixture_of_other_formulas": [{"formula": "Cr2WO6", "space_group": "P4_2/mnm", "share_of_atoms": 0.5, "formation_energy_eV_per_atom": -2.315, "structure_is_from": "the Materials Project"}, {"formula": "Bi2WO6", "space_group": "Pca2_1", "share_of_atoms": 0.5, "formation_energy_eV_per_atom": -1.84, "structure_is_from": "the Materials Project"}], "energy_above_that_mixture_meV_per_atom": 111}, "structure": {"cell": {"a": 4.826, "c": 9.546}, "sites": [["Bi", "2a", 0, 0, 0], ["Cr", "2a", 0, 0, 0.3264], ["W", "2a", 0, 0, 0.6625], ["O", "4c", 0.1691, 0.1691, 0.4958], ["O", "4c", 0.2074, 0.2074, 0.7929], ["O", "4c", 0.2154, 0.2154, 0.1778]], "relaxed_in": "r²SCAN+U (U = 1 eV on Cr and 3 eV on W)", "before_relaxation": {"source": "a calculated one from the Alexandria database", "space_group": "P4_2nm", "cell": {"a": 4.903, "c": 9.693}, "sites": [["Bi", "2a", 0, 0, 0], ["Cr", "2a", 0, 0, 0.3276], ["W", "2a", 0, 0, 0.6634], ["O", "4c", 0.1699, 0.1699, 0.4979], ["O", "4c", 0.2059, 0.2059, 0.7968], ["O", "4c", 0.2146, 0.2146, 0.1778]]}}, "notes_on_the_results": {"notes": ["Through its 6 O, Bi shares edges with 1 Cr and 1 W, and corners with 4 Cr and 4 W. Through its 6 O, Cr shares edges with 1 Bi and 1 W, and corners with 4 Bi and 4 W. Through its 6 O, W shares edges with 1 Bi and 1 Cr, and corners with 4 Bi and 4 Cr.", "Another structure of this formula, one from the Materials Project in space group Imma, lies 92 meV per atom above the crystal.", "Occupations of the d shells' natural orbitals, out of 1 for each spin, with U = 1 eV on Cr and 3 eV on W: Cr, majority 0.98, 0.97 × 2, 0.31, 0.28 and minority 0.23, 0.22, 0.09 × 2, 0.07; W, majority 0.39, 0.38 × 2, 0.34 × 2 and minority 0.39, 0.38, 0.33 × 3.", "Its band edges weren't searched for again with spin–orbit coupling, so its gap with that may be too wide."]}, "run_times": {"relaxation_and_ground_state": ["The learned potential PET-OMat, first guess at the structure, which DFT may not use (18 atoms): 12 s on 4 vCPUs (AMD EPYC).", "r²SCAN+U single point, 8 runs: from 11 s (18 atoms, 75 k-points, light settings) to 40 s (36 atoms, 32 k-points, spin-polarised, light settings) on 4 vCPUs (AMD EPYC), summing to 3.3 min.", "r²SCAN+U single point, 6 runs (spin-polarised): from 16 s (18 atoms, 200 k-points) to 32 s (36 atoms, 100 k-points) on 16 vCPUs (AMD EPYC), summing to 2.1 min.", "r²SCAN+U relaxation (18 atoms, 75 k-points, spin-polarised, 7 steps): 17 s on 16 vCPUs (AMD EPYC).", "r²SCAN+U single point with band energies, 4 runs (36 atoms, spin-polarised): from 18 s (16 k-points, bands at 12 k-points) to 72 s (100 k-points, bands at 42 k-points) on 16 vCPUs (AMD EPYC), summing to 3.1 min.", "r²SCAN+U+SOC single point with band energies (36 atoms, 16 k-points, bands at 12 k-points): 39 s on 16 vCPUs (AMD EPYC).", "Together these used 1.9 vCPU-hours."]}}